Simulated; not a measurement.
{"formula": "Ni3AuN", "space_group": "Pm-3m", "property": "magnetic ground state among collinear orders", "method": {"name": "r²SCAN", "program": "dft", "known_error": "On metals of V to Ni other than oxides and halides in our tests, it told rightly whether a magnet has a net moment or is an antiferromagnet in 82 of 96, made strong magnets' net moments 14% too large on average, and gave moments to 13 of 22 that have no magnetic order. Its competing phases and elements may have used one too. Put on one zero, their energies agreed within 0.13 meV per atom in nine of ten, but about one magnetic run in fifty ended in another state."}, "notes": ["The moments are spins alone, and a site's is that within a sphere whose radius is about 0.4 of its atom's shortest bond.", "The values with spin–orbit coupling rest on a further run, with no atom moved and the spins started along c. All the others leave it out.", "Moments that are too large can reverse the polarisation's sign, as they do in iron.", "In our tests r²SCAN made most magnetic metals' net moments too large, a few by over half. A weak moment can be several times too large, and even a large one may not be real."], "caution": "Some of these results are doubtful; see the notes after them.", "structure": {"cell": {"a": 3.801}, "sites": [["Ni", "3c", 0, 0.5, 0.5], ["Au", "1a", 0, 0, 0], ["N", "1b", 0.5, 0.5, 0.5]], "relaxed_in": "r²SCAN", "starting_structure": "a calculated one, made by putting other elements into a structure from the Materials Project or the Crystallography Open Database and relaxing it with the learned potential PET-OMat"}, "values": {"magnetic_order": "ferromagnetic", "kind_of_order_is_decided_in_this_method": true, "net_moment_μB_per_formula_unit": 0.87, "magnetisation_T": 0.18, "site_moments_μB": {"Ni": 0.26, "N": 0.08}, "spin_polarisation_at_fermi_level_percent": -43, "with_spin_orbit": {"sizes_of_spin_moments_μB": {"Ni": 0.21}, "net_spin_moment_μB_per_formula_unit": 0.69}, "without_it_on_the_same_k_points": {"sizes_of_spin_moments_μB": {"Ni": 0.24}, "net_spin_moment_μB_per_formula_unit": 0.81}, "list_of_orders": [{"order": "parallel spins", "energy_meV_per_magnetic_atom": 0}, {"order": "no moments", "energy_meV_per_magnetic_atom": 4.4}]}, "ground_state": {"method": "r²SCAN", "program": "dft", "energy_above_hull_meV_per_atom": 0}, "notes_on_the_results": {"notes": ["By their coarse meshes of k-points, the list's energies can be several meV off.", "The polarisation is averaged over about 0.1 eV, and is negative since it favours the minority spin.", "The pairs that N bridges at over 140° are Ni–N–Ni at 3.80 Å (180°). DFT often gives a metal weak moments that the real one lacks, so this one's may not be real.", "This is the lowest state found from seven collinear starts. The list's distances and energies, per Ni, are from rougher runs with fewer k-points, on the structure relaxed from parallel spins. With the full k-points, and relaxed only where that promised a gain, the best other state lies 6.2 meV per Ni higher."]}}